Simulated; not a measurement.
{"formula": "VF5", "space_group": "Pnma", "property": "Bader charges", "method": {"name": "r²SCAN+rVV10, with Bader's analysis of the density", "program": "our DFT code", "known_error": "In our tests on over 100 crystals, our DFT code's and VASP's mean charges of an element differed by 0.01 e in the median, and by about 0.3 e at most, in perchlorates, where our DFT code's match a calculation with all the electrons."}, "notes": ["Sites are numbered by element in the order of the structure's list, and are given only where an element's atoms differ by 0.05 e or more.", "A Bader charge is not an oxidation state: in a salt it's usually smaller, and in an alloy it also counts how the atoms share the space.", "Our own script averages the atoms' charges, and gives any maximum of the density on a bond between two like atoms of a non-metal or metalloid to those atoms.", "The remaining notes are on the crystal's structure and ground state.", "A crystal with this formula and space group has been made, but this one began from another, predicted structure, and needn't have the same arrangement of atoms.", "The gap of a halide in r²SCAN+rVV10 is typically 25 to 35% too narrow, by our tests."], "caution": "The crystal's structure or ground state is in some doubt; see the notes after the results.", "values": {"mean_charges_e": {"V": 2.61, "F": -0.52}, "charges_of_unlike_sites_e": {"F1": -0.47, "F2": -0.46, "F3": -0.66, "F4": -0.51}, "mean_basin_volumes_Å3": {"V": 5.9, "F": 14.8}}, "structure": {"cell": {"a": 5.124, "b": 8.302, "c": 7.693}, "sites": [["V", "4c", 0.2347, 0.25, 0.0643], ["F", "4c", 0.0343, 0.25, 0.531], ["F", "4c", 0.0572, 0.25, 0.879], ["F", "4c", 0.4295, 0.25, 0.2943], ["F", "8d", 0.234, 0.0443, 0.1025]], "relaxed_in": "r²SCAN+rVV10", "starting_structure": "a calculated one from the Materials Project"}, "ground_state": {"method": "r²SCAN+rVV10", "program": "our DFT code", "energy_above_hull_meV_per_atom": 10, "magnetic_order": "none"}, "notes_on_the_results": {"notes": ["The basins leave out 2% of the cell, where the density is under 0.001 electrons per bohr³.", "The remaining notes are on the crystal's structure and ground state.", "The crystal lies 10 meV per atom above another structure of this formula, a measured one (COD 1533109) in space group Pnma too but with its atoms arranged differently."]}, "run_times": {"this_property": ["Our DFT code, r²SCAN+rVV10 single point with Bader charges (24 atoms, 128 k-points): 28 s on 16 vCPUs (Intel Xeon)."]}}